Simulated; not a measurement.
{"formula": "VPN3", "space_group": "Amm2", "property": "magnetocrystalline anisotropy and orbital moments", "method": {"name": "r²SCAN with spin–orbit coupling, in the projected form, by second variation, summed by tetrahedra", "program": "dft", "known_error": "On 20 ferromagnetic metals in our tests, given their measured structures and orders, it had the measured easy direction for 16 and the anisotropy constant within a factor of two for 10, but another order can reverse its sign. r²SCAN has no unique form for spins that can tilt. On 60 random magnets with small cells, in the DFT code but with smearing, older PAW data and coarser k-meshes, the spin–orbit part in its multicollinear form, which we trust less, differed from the projected form's by a median of 21%, and had the other sign for 6. In the projected form, second variation came within 10% of self-consistent runs for 56 of the 58 of those that had both."}, "notes": ["The anisotropy is for 0 K, and includes the dipolar energy. We haven't tested the orbital moments against measurements.", "An element's sites are numbered as they come in the structure.", "The remaining notes are on the crystal's structure and ground state.", "r²SCAN can give a metal moments that are too large, or that the real one lacks, and can choose the wrong order."], "caution": "Some of these results are doubtful; see the notes after them.", "structure": {"cell": {"a": 2.736, "b": 5.222, "c": 8.59}, "sites": [["V", "2a", 0, 0, 0], ["P", "2b", 0.5, 0, 0.3383], ["N", "2a", 0, 0, 0.2262], ["N", "4e", 0.5, 0.2411, 0.9395]], "relaxed_in": "r²SCAN", "starting_structure": "a calculated one from the Alexandria database"}, "values": {"anisotropy_constant_MJ_per_m3": 0.0098, "anisotropy_energy_meV_per_magnetic_atom": 0.0037, "easy_axis": "a", "hard_axis": "b", "direction_is_clear_of_the_k_point_error": false, "spin_magnetisation_T": 0.17, "orbital_moments_μB": {"spins along a": {"V": -0.009}, "spins along c": {"V": -0.012}}}, "ground_state": {"method": "r²SCAN", "program": "dft", "energy_above_hull_meV_per_atom": 61, "magnetic_order": "ferromagnetic", "kind_of_order_is_decided_in_this_method": false}, "notes_on_the_results": {"notes": ["Spin–orbit coupling is added to the collinear state by second variation. In r²SCAN the spin moments within atomic spheres are V 0.76, N2 −0.05 μB.", "The easiest direction comes out as a. Spins along c cost 0.0037 meV per magnetic atom more, and along b, the hardest, 0.0259. The barrier between the first two is K = 0.0098 MJ/m³, to within about 0.0200 from the k-points and how they are summed. K is too near its error, so which direction is easier isn't settled.", "In meV per magnetic atom, the energy along c less that along a is made of −0.0027 from spin–orbit coupling in second variation with smearing, −0.0006 from removing the smearing and +0.0071 from the dipolar fields between the atoms (without a sample's shape). Half the change in each element's spin–orbit energy is V −0.0039, P −0.0001, N +0.0012. That splits what two elements cause together equally between them, and would add up to the first part if second order were exact.", "Orbital moments are means over a site's atoms, projected on orthogonalised (Löwdin) atomic orbitals, in second variation, and positive where parallel to the atom's spin.", "The anisotropy field 2|K|/M would be 0.141 T and the hardness 0.64, but no field, magnetic hardness or energy product is given as a value, since K's sign isn't settled.", "The dipolar part is summed over the spin density of the run without spin–orbit coupling. It leaves out each atom's field on itself, taking an atom to be all the points that lie nearest to it. With touching spheres as the atoms, it would be +0.0078 meV per magnetic atom, in place of +0.0071.", "In its projected form, r²SCAN sees the spin density only along the direction that is being tested, so a tilt of the spins away from that direction has no exchange field.", "The finest k-mesh has 18,522 points. The directions' energies are summed on it by tetrahedra, which have no smearing but converge more slowly with the k-mesh. The density, the spin and orbital moments and the elements' shares have a Gaussian smearing of 0.1 eV. The PAW data and the cutoff, of 561 eV, are the defaults of the DFT code.", "The remaining notes are on the crystal's structure and ground state.", "The magnetic order is undecided, since the lowest states are too close to rank with confidence.", "The ground state's bands, in r²SCAN, touch or overlap only slightly, and that functional can close a real gap."]}, "run_times": {"this_property": ["r²SCAN single point (5 atoms, 686 k-points, spin-polarised): 30 s on 4 vCPUs (Intel Xeon).", "NumPy and SciPy, dipolar sum over the spin density: 4 s on 4 vCPUs (Intel Xeon).", "r²SCAN single point with force-theorem magnetic anisotropy, continued from the converged state, 2 runs (5 atoms, 686 k-points, spin-polarised): 3.8 min (5,488-point k-mesh for the non-self-consistent bands) and 8.8 min (18,522-point k-mesh for the non-self-consistent bands) on 4 vCPUs (Intel Xeon).", "Together these used 53 vCPU-minutes."]}}